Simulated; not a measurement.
{"formula": "FeIrBr6", "space_group": "P-31c", "property": "magnetic ground state among collinear orders", "method": {"name": "r²SCAN+U+rVV10 (U = 2.5 eV on Fe)", "program": "dft", "known_error": "On oxides and halides with a U in our tests, it told rightly whether a magnet has a net moment or is an antiferromagnet in 158 of 184, missed measured ordered moments by 0.3 μB on average, and gave an order to 10 of 11 that really have none. Its competing phases and elements may have used any of our builds. Put on one zero, their energies agreed within 0.13 meV per atom in nine of ten, but about one magnetic run in fifty ended in another state."}, "notes": ["The moments are spins alone, and a site's is that within a sphere whose radius is about 0.4 of its atom's shortest bond.", "The values with spin–orbit coupling rest on a further run, with no atom moved and the spins started along c. All the others leave it out.", "In our tests on five chlorides and bromides, the gap in r²SCAN with a U was up to 1.5 eV too narrow.", "With spin–orbit coupling a gap in r²SCAN+U+rVV10 is usually too narrow, so it needn't be nearer the real one than the gap without."], "caution": "Some of these results are doubtful; see the notes after them.", "structure": {"cell": {"a": 6.374, "c": 12.084}, "sites": [["Fe", "2a", 0, 0, 0.25], ["Ir", "2c", "1/3", "2/3", 0.25], ["Br", "12i", 0.0205, 0.3412, 0.1313]], "relaxed_in": "r²SCAN+U+rVV10 (U = 2.5 eV on Fe)", "starting_structure": "a calculated one, made by putting other elements into a structure from the Materials Project or the Crystallography Open Database and relaxing it with the learned potential PET-OMat"}, "values": {"magnetic_order": "antiferromagnetic", "kind_of_order_is_decided_in_this_method": true, "net_moment_μB_per_formula_unit": 0.0, "site_moments_μB": {"Fe": [3.98, -3.98], "Ir": [0.05, -0.05], "Br": [0.1, -0.1]}, "with_spin_orbit": {"sizes_of_spin_moments_μB": {"Fe": 3.98}}, "without_it_on_the_same_k_points": {"sizes_of_spin_moments_μB": {"Fe": 3.98}}, "list_of_orders": [{"order": "the ground state's order (spins opposed in all of the Fe–Fe pairs at 6.06 Å and none at 6.37 Å)", "energy_meV_per_magnetic_atom": -8.8}, {"order": "spins opposed in none of the Fe–Fe pairs at 6.06 Å and 2/3 at 6.37 Å", "energy_meV_per_magnetic_atom": -7.1}, {"order": "spins opposed in half of the Fe–Fe pairs at 6.06 Å and 2/3 at 6.37 Å", "energy_meV_per_magnetic_atom": -6.2}, {"order": "spins opposed in all of the Fe–Fe pairs at 6.06 Å and 2/3 at 6.37 Å", "energy_meV_per_magnetic_atom": -5.2}, {"order": "parallel spins", "energy_meV_per_magnetic_atom": 0}]}, "ground_state": {"method": "r²SCAN+U+rVV10", "program": "dft", "energy_above_hull_meV_per_atom": 0}, "notes_on_the_results": {"notes": ["By their coarse meshes of k-points, the list's energies can be several meV off.", "Spins are opposed in all of the Fe–Fe pairs at 6.04 Å and in none at 6.37 Å. The spins form alternating (001) layers, 6.0 Å apart. With its spins parallel, the net moment is 5.00 μB per formula unit, which counts the spin outside the spheres too.", "This is the lowest state found from 12 collinear starts. The list's distances and energies, per Fe, are from rougher runs with fewer k-points, on the structure relaxed from parallel spins. With the two compared states relaxed and with the full k-points, this state lies 9.0 meV per Fe below parallel spins. The list leaves out further states, from −4.5 up."]}}